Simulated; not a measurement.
{"formula": "Ba2YAlS5", "space_group": "Cmc2_1", "property": "band gap", "method": {"name": "HSE06, without phonons or spin–orbit coupling, but for the values that name the coupling", "program": "dft", "known_error": "In our tests on 150 semiconductors to which it gave 1 to 4 eV, HSE06 missed the measured gap by 0.3 eV on average, and was up to about 1 eV too narrow in ionic ones."}, "notes": ["HSE06's band edges were sought on its k-mesh, at points where the ground state's bands lie at or near their edges, and where its own levels pointed to a narrower gap. So a place that symmetry doesn't fix is usually taken from those bands, and is only rough.", "Coordinates of k are in the reciprocal axes of the conventional cell."], "structure": {"cell": {"a": 4.031, "b": 17.928, "c": 12.94}, "sites": [["Ba", "4a", 0, 0.1174, 0], ["Ba", "4a", 0, 0.1299, 0.3568], ["Y", "4a", 0, 0.2037, 0.6562], ["Al", "4a", 0, 0.4431, 0.258], ["S", "4a", 0, 0.042, 0.6654], ["S", "4a", 0, 0.2963, 0.0182], ["S", "4a", 0, 0.3196, 0.3042], ["S", "4a", 0, 0.349, 0.6761], ["S", "4a", 0, 0.498, 0.9069]], "relaxed_in": "r²SCAN+rVV10", "starting_structure": "a calculated one from the Alexandria database"}, "values": {"band_gap_eV": 3.02, "gap_type": "indirect", "valence_top_at": "Γ", "conduction_bottom_at": "zone-boundary point k = (0, 1, 0)", "least_direct_gap_eV": 3.17, "least_direct_gap_at": "near k = (0, 0.77, 0)", "band_gap_with_spin_orbit_eV": 3.0}, "ground_state": {"method": "r²SCAN+rVV10", "program": "dft", "energy_above_hull_meV_per_atom": 24, "band_gap_eV": 2.43, "magnetic_order": "none"}, "notes_on_the_results": {"notes": ["The gap with spin–orbit coupling is HSE06's, less the 0.02 eV that the coupling takes from the gap in r²SCAN on this structure."]}, "run_times": {"this_property": ["HSE06 single point with band energies (18 atoms, 20 k-points, bands at 4 k-points): 37 s on 16 vCPUs (AMD EPYC).", "r²SCAN single point (18 atoms, 20 k-points): 17 s on 4 vCPUs (AMD EPYC).", "r²SCAN single point (18 atoms, 120 k-points): 12 s on 16 vCPUs (AMD EPYC).", "r²SCAN single point with band energies (18 atoms, 20 k-points, bands at 48 k-points): 14 s on 16 vCPUs (AMD EPYC).", "r²SCAN single point with band energies, 2 runs (18 atoms, 20 k-points, bands at 8 k-points): 21 to 24 s each on 4 vCPUs (AMD EPYC).", "r²SCAN+SOC single point with band energies (18 atoms, 20 k-points, with a search for the band edges over many further k-points): 1.8 min on 16 vCPUs (AMD EPYC).", "Together these used 49 vCPU-minutes.", "Of these, the runs added for a study of the band edges with spin–orbit coupling (methods run: r²SCAN, r²SCAN+SOC) used 39 vCPU-minutes.", "A calculation may also rest on runs that weren't added for it."]}}